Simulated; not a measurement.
{"series": "The ions of AuFₙ, in the gas", "what_changes": "the number of F ligands, n", "about": "These values are gathered from the members' own records, and the series may have further members that aren't given here. A pair of members is compared in the methods that have both. The methods disagree on it if two put it in opposite orders, each by more than any stated margin, and it's otherwise too close to tell if one is within that margin. Signs are counted likewise. A percentage is null where the mean size is within the margin. Agreement between methods doesn't show that they're right.", "quantities": [{"quantity": "the vertical ionisation energy, in eV", "methods_and_checks": ["Single points in PySCF, in a triple-zeta basis with diffuse functions (quadruple zeta for CCSD(T)), on ωB97X-D3(BJ) structures, with a shared spin–orbit shift and, unless the value is vertical, zero-point energy. A member may never have been made. The check that follows covers only the members that are marked as within it. On 24 measured vertical ionisation energies of transition metals' compounds (d⁰ and d¹⁰ halides and oxides, metallocenes and two carbonyls), ωB97M-V is off by a mean of 0.22 eV (2.3%), which passes the limit of 5% that was set beforehand, as do its trends."], "members": [{"member": "AuF", "note": "The spin–orbit shift, which is only rough for a transition metal's ions, is 0.21 eV for this value.", "ωB97M-V": 10.84, "PBE0-D3(BJ)": 10.89, "r²SCAN-D4": 10.97, "B2GP-PLYP-D3(BJ)": 11.13, "CCSD(T)": 11.07}, {"member": "AuF2", "note": "The lowest state of AuF2⁺ at the neutral's structure differs from the neutral's by more than one electron's orbital, so a spectrum's first strong band may be another's. In B2GP-PLYP-D3(BJ), AuF2 slid away from the electronic state that it started in.", "ωB97M-V": 12.2, "PBE0-D3(BJ)": 12.05, "r²SCAN-D4": 12.0, "B2GP-PLYP-D3(BJ)": 12.16, "CCSD(T)": 12.21}, {"member": "AuF3", "ωB97M-V": 12.91, "PBE0-D3(BJ)": 12.57, "r²SCAN-D4": 12.14, "B2GP-PLYP-D3(BJ)": 12.64, "CCSD(T)": 12.81}], "agreement": {"margin": 0.05, "all methods": {"on_each_member's_sign": {"agree": 3, "disagree": 0}, "on_each_pair's_order": {"agree": 3, "disagree": 0}}, "PBE0-D3(BJ) against ωB97M-V": {"on_each_member's_sign": {"agree": 3, "disagree": 0}, "on_each_pair's_order": {"agree": 3, "disagree": 0}, "mean_difference": -0.147, "mean_absolute_difference_as_percent_of_the_mean_size": 1.5, "mean_absolute_difference_in_changes_between_members_as_percent_of_their_mean_size": 18.8}, "r²SCAN-D4 against ωB97M-V": {"on_each_member's_sign": {"agree": 3, "disagree": 0}, "on_each_pair's_order": {"agree": 3, "disagree": 0}, "mean_difference": -0.28, "mean_absolute_difference_as_percent_of_the_mean_size": 3.1, "mean_absolute_difference_in_changes_between_members_as_percent_of_their_mean_size": 43.5}, "B2GP-PLYP-D3(BJ) against ωB97M-V": {"on_each_member's_sign": {"agree": 3, "disagree": 0}, "on_each_pair's_order": {"agree": 3, "disagree": 0}, "mean_difference": -0.00667, "mean_absolute_difference_as_percent_of_the_mean_size": 1.7, "mean_absolute_difference_in_changes_between_members_as_percent_of_their_mean_size": 27.1}, "CCSD(T) against ωB97M-V": {"on_each_member's_sign": {"agree": 3, "disagree": 0}, "on_each_pair's_order": {"agree": 3, "disagree": 0}, "mean_difference": 0.0467, "mean_absolute_difference_as_percent_of_the_mean_size": 0.9, "mean_absolute_difference_in_changes_between_members_as_percent_of_their_mean_size": 15.9}}}, {"quantity": "the adiabatic ionisation energy, in eV", "methods_and_checks": ["Single points in PySCF, in a triple-zeta basis with diffuse functions (quadruple zeta for CCSD(T)), on ωB97X-D3(BJ) structures, with a shared spin–orbit shift and, unless the value is vertical, zero-point energy. A member may never have been made. Each ion has the lowest form that any start reached. Other isomers weren't searched for, and may lie lower. The check that follows covers only the members that are marked as within it. On 23 measured adiabatic ionisation energies of transition metals' compounds (small oxides, carbonyls, Cp compounds and three monofluorides), ωB97M-V is off by a mean of 0.22 eV (2.9%), which passes the limit of 5% that was set beforehand, as do its trends."], "members": [{"member": "AuF", "note": "The spin–orbit shift, which is only rough for a transition metal's ions, is 0.23 eV for this value.", "ωB97M-V": 10.77, "PBE0-D3(BJ)": 10.81, "r²SCAN-D4": 10.89, "B2GP-PLYP-D3(BJ)": 11.01, "CCSD(T)": 10.99}, {"member": "AuF2", "note": "In B2GP-PLYP-D3(BJ), AuF2 slid away from the electronic state that it started in.", "ωB97M-V": 12.05, "PBE0-D3(BJ)": 11.91, "r²SCAN-D4": 11.9, "B2GP-PLYP-D3(BJ)": 12.02, "CCSD(T)": 12.07}, {"member": "AuF3", "note": "In B2GP-PLYP-D3(BJ) the adiabatic ionisation energy is above the vertical one, by up to 0.47 eV in electronic energy, which a method's own lowest structures and states couldn't give. These are single points on ωB97X-D3(BJ)'s, so at least one of the two values is poor there.", "ωB97M-V": 12.72, "PBE0-D3(BJ)": 12.42, "r²SCAN-D4": 12.06, "B2GP-PLYP-D3(BJ)": 13.11, "CCSD(T)": 12.69}], "agreement": {"margin": 0.05, "all methods": {"on_each_member's_sign": {"agree": 3, "disagree": 0}, "on_each_pair's_order": {"agree": 3, "disagree": 0}}, "PBE0-D3(BJ) against ωB97M-V": {"on_each_member's_sign": {"agree": 3, "disagree": 0}, "on_each_pair's_order": {"agree": 3, "disagree": 0}, "mean_difference": -0.133, "mean_absolute_difference_as_percent_of_the_mean_size": 1.4, "mean_absolute_difference_in_changes_between_members_as_percent_of_their_mean_size": 17.4}, "r²SCAN-D4 against ωB97M-V": {"on_each_member's_sign": {"agree": 3, "disagree": 0}, "on_each_pair's_order": {"agree": 3, "disagree": 0}, "mean_difference": -0.23, "mean_absolute_difference_as_percent_of_the_mean_size": 2.6, "mean_absolute_difference_in_changes_between_members_as_percent_of_their_mean_size": 40.0}, "B2GP-PLYP-D3(BJ) against ωB97M-V": {"on_each_member's_sign": {"agree": 3, "disagree": 0}, "on_each_pair's_order": {"agree": 3, "disagree": 0}, "mean_difference": 0.2, "mean_absolute_difference_as_percent_of_the_mean_size": 1.9, "mean_absolute_difference_in_changes_between_members_as_percent_of_their_mean_size": 21.5}, "CCSD(T) against ωB97M-V": {"on_each_member's_sign": {"agree": 3, "disagree": 0}, "on_each_pair's_order": {"agree": 3, "disagree": 0}, "mean_difference": 0.07, "mean_absolute_difference_as_percent_of_the_mean_size": 0.8, "mean_absolute_difference_in_changes_between_members_as_percent_of_their_mean_size": 12.8}}}, {"quantity": "the adiabatic electron affinity, in eV", "methods_and_checks": ["Single points in PySCF, in a triple-zeta basis with diffuse functions (quadruple zeta for CCSD(T)), on ωB97X-D3(BJ) structures, with a shared spin–orbit shift and, unless the value is vertical, zero-point energy. A member may never have been made. Each ion has the lowest form that any start reached. Other isomers weren't searched for, and may lie lower. The check that follows covers only the members that are marked as within it. On 36 measured adiabatic electron affinities of transition metals' compounds (mostly oxides and carbonyls, with only two halides), ωB97M-V is off by a mean of 0.20 eV (9.8%), which passes the limit of 12% that was set beforehand, as do its trends."], "members": [{"member": "AuF", "ωB97M-V": 2.04, "PBE0-D3(BJ)": 2.18, "r²SCAN-D4": 2.35, "B2GP-PLYP-D3(BJ)": 2.2, "CCSD(T)": 2.2}, {"member": "AuF2", "note": "The spin–orbit shift, which is only rough for a transition metal's ions, is 0.31 eV for this value. In B2GP-PLYP-D3(BJ), AuF2 slid away from the electronic state that it started in.", "ωB97M-V": 4.23, "PBE0-D3(BJ)": 4.06, "r²SCAN-D4": 3.85, "B2GP-PLYP-D3(BJ)": 4.38, "CCSD(T)": 4.48}, {"member": "AuF3", "ωB97M-V": 4.49, "PBE0-D3(BJ)": 4.37, "r²SCAN-D4": 4.27, "B2GP-PLYP-D3(BJ)": 4.44, "CCSD(T)": 4.41}], "agreement": {"margin": 0.05, "all methods": {"on_each_member's_sign": {"agree": 3, "disagree": 0}, "on_each_pair's_order": {"agree": 2, "disagree": 1}}, "PBE0-D3(BJ) against ωB97M-V": {"on_each_member's_sign": {"agree": 3, "disagree": 0}, "on_each_pair's_order": {"agree": 3, "disagree": 0}, "mean_difference": -0.05, "mean_absolute_difference_as_percent_of_the_mean_size": 4.0, "mean_absolute_difference_in_changes_between_members_as_percent_of_their_mean_size": 12.7}, "r²SCAN-D4 against ωB97M-V": {"on_each_member's_sign": {"agree": 3, "disagree": 0}, "on_each_pair's_order": {"agree": 3, "disagree": 0}, "mean_difference": -0.0967, "mean_absolute_difference_as_percent_of_the_mean_size": 8.5, "mean_absolute_difference_in_changes_between_members_as_percent_of_their_mean_size": 28.2}, "B2GP-PLYP-D3(BJ) against ωB97M-V": {"on_each_member's_sign": {"agree": 3, "disagree": 0}, "on_each_pair's_order": {"agree": 3, "disagree": 0}, "mean_difference": 0.0867, "mean_absolute_difference_as_percent_of_the_mean_size": 3.3, "mean_absolute_difference_in_changes_between_members_as_percent_of_their_mean_size": 8.6}, "CCSD(T) against ωB97M-V": {"on_each_member's_sign": {"agree": 3, "disagree": 0}, "on_each_pair's_order": {"agree": 2, "disagree": 1}, "mean_difference": 0.11, "mean_absolute_difference_as_percent_of_the_mean_size": 4.6, "mean_absolute_difference_in_changes_between_members_as_percent_of_their_mean_size": 13.5}}}, {"quantity": "the peak of the total cross section for ionisation by electrons, in Å²", "methods_and_checks": ["The binary-encounter-Bethe (BEB) model, on PySCF's Hartree–Fock orbitals with its threshold moved to DFT's ionisation energy, or on G₀W₀'s levels from ωB97X-D3(BJ). Both have core potentials beyond Ne. On 1 measured peak cross section of a transition metal's compound, BEB on Hartree–Fock's levels is off by 0.30 Å² (2.0%), but that is too few to judge."], "members": [{"member": "AuF", "BEB on Hartree–Fock's levels": 6.84, "BEB on G₀W₀'s levels": 7.93}, {"member": "AuF2", "note": "Hartree–Fock's electronic state is only partly like DFT's, so the sum on its levels is rougher than usual. In B2GP-PLYP-D3(BJ), AuF2 slid away from the electronic state that it started in.", "BEB on Hartree–Fock's levels": 6.44, "BEB on G₀W₀'s levels": 8.01}, {"member": "AuF3", "BEB on Hartree–Fock's levels": 7.5, "BEB on G₀W₀'s levels": 8.97}], "agreement": {"BEB on G₀W₀'s levels against BEB on Hartree–Fock's levels": {"on_each_member's_sign": {"agree": 3, "disagree": 0}, "on_each_pair's_order": {"agree": 2, "disagree": 1}, "mean_difference": 1.38, "mean_absolute_difference_as_percent_of_the_mean_size": 19.9, "mean_absolute_difference_in_changes_between_members_as_percent_of_their_mean_size": 45.3}}}, {"quantity": "the mean static electronic polarisability, in Å³", "methods_and_checks": ["ωB97M-V without its VV10 term, in PySCF, with all electrons in x2c-TZVPPall and diffuse functions. The polarisability is the electronic part alone, from the dipole in small static fields. The check that follows covers only the members that are marked as within it. On 16 measured polarisabilities (of hydrides, halides, three metallocenes and OsO4), ωB97M-V is off by a mean of 0.31 Å³ (3.6%), which passes the limit of 6% that was set beforehand, as do its trends."], "members": [{"member": "AuF", "ωB97M-V": 4.26}, {"member": "AuF2", "note": "In B2GP-PLYP-D3(BJ), AuF2 slid away from the electronic state that it started in.", "ωB97M-V": 5.18}, {"member": "AuF3", "ωB97M-V": 5.51}]}]}